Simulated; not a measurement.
{"formula": "TlFe3(SO4)2(OH)6", "space_group": "R-3m", "property": "a calculation that gave no result", "of": {"calculation": "magnetocrystalline anisotropy", "settings": {"functional": "r2SCAN", "self-consistent": false}}, "method": {"name": "magnetocrystalline anisotropy, for the crystal as relaxed in r²SCAN+U (U = 2.5 eV on Fe)", "program": "dft"}, "notes": ["The remaining notes are on the crystal's structure and ground state.", "In our tests on oxides, the gap in r²SCAN with a U missed measured ones by 0.5 eV on average, and was about as often too wide as too narrow.", "r²SCAN+U can choose the wrong magnetic order, or give one to a crystal that really has none."], "caution": "The crystal's structure or ground state is in some doubt; see the notes after the results.", "structure": {"cell": {"a": 7.365, "c": 17.638}, "sites": [["Tl", "3a", 0, 0, 0], ["Fe", "9d", 0.5, 0, 0.5], ["H", "18h", 0.1382, 0.8618, 0.5557], ["S", "6c", 0, 0, 0.3053], ["O", "6c", 0, 0, 0.3882], ["O", "18h", 0.1097, 0.8903, 0.7235], ["O", "18h", 0.1281, 0.8719, 0.1373]], "relaxed_in": "r²SCAN+U (U = 2.5 eV on Fe)", "starting_structure": "a measured one from the Crystallography Open Database"}, "ground_state": {"method": "r²SCAN+U", "program": "dft", "energy_above_hull_meV_per_atom": 0, "magnetic_order": "ferrimagnetic", "kind_of_order_is_decided_in_this_method": false}, "notes_on_the_results": {"notes": ["The anisotropy is not settled, since the spins' response to spin–orbit coupling comes out unstable. An unstable response may be the method's fault, or the calculated collinear order may be no minimum.", "The remaining notes are on the crystal's structure and ground state.", "The crystal's relaxation began in space group R32 with 26 atoms in the primitive cell, and ended within 0.03 Å of the higher symmetry of space group R-3m.", "The magnetic order is undecided, since the lowest states are too close to rank with confidence.", "The gap depends on the order: in r²SCAN+U and on the same k-points, another state, with opposed spins and no net moment, has a gap that is 0.17 eV wider.", "A non-collinear magnetic order, of which none was calculated, is likely to be lower.", "In its magnetic order, a distortion shifts atoms by up to 0.01 Å, which is averaged out in the structure that is given."]}, "run_times": {"this_calculation": ["r²SCAN single point with force-theorem magnetic anisotropy, stopped by an error, 3 runs (26 atoms, 36 k-points, spin-polarised): 30 to 57 s each on 16 vCPUs (AMD EPYC), summing to 2.0 min."]}}